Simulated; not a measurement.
{"formula": "CaV4O10", "space_group": "Pmm2", "property": "a calculation that gave no result", "of": {"calculation": "a switching path"}, "method": {"name": "a switching path, for the crystal as relaxed in r²SCAN+U (U = 1 eV on V)", "program": "The DFT code for the ground state"}, "notes": ["The remaining notes are on the crystal's structure and ground state.", "r²SCAN+U can choose the wrong magnetic order, or give one to a crystal that really has none.", "A U can give moments to a compound with one d electron that really has none, as it does the metal SrVO₃, and VO₂, whose ions really pair.", "With a U, an order of the d orbitals can distort a crystal far more than it really does."], "caution": "Some of these results are doubtful; see the notes after them.", "structure": {"cell": {"a": 3.578, "b": 11.288, "c": 4.811}, "sites": [["Ca", "1a", 0, 0, 0], ["V", "2g", 0, 0.3491, 0.2209], ["V", "2h", 0.5, 0.1553, 0.4619], ["O", "1b", 0, 0.5, 0.3258], ["O", "1c", 0.5, 0, 0.31], ["O", "2g", 0, 0.1768, 0.3202], ["O", "2g", 0, 0.35, 0.8939], ["O", "2h", 0.5, 0.1276, 0.798], ["O", "2h", 0.5, 0.3217, 0.3333]], "relaxed_in": "r²SCAN+U (U = 1 eV on V)", "starting_structure": "a calculated one from the Alexandria database"}, "ground_state": {"method": "r²SCAN+U", "program": "dft", "energy_above_hull_meV_per_atom": 39, "magnetic_order": "antiferromagnetic"}, "notes_on_the_results": {"notes": ["Those differ slightly, which adds to the error of any difference between the runs, and can by itself fail a check.", "The polarisation would be the change from a reference, a non-polar structure halfway to the reversed crystal, and each one that DFT was given couldn't be relaxed, or changed too far as it relaxed.", "The remaining notes are on the crystal's structure and ground state.", "The crystal's relaxation began in space group Amm2 with 15 atoms in the primitive cell, and didn't keep that symmetry.", "Learned potentials relaxed some other structures of this formula and put them higher, and DFT didn't calculate them, so one may still be lower."]}, "run_times": {"this_calculation": ["r²SCAN+U relaxation, with its SCF unconverged, 2 runs (30 atoms, 48 k-points, spin-polarised): 2.9 to 3.0 min each on 16 vCPUs (AMD EPYC).", "r²SCAN+U relaxation, 3 runs (30 atoms, spin-polarised): from 5.7 min (147 k-points, 8 steps) to 1.8 h (48 k-points, 37 steps) on 16 vCPUs, summing to 2.6 h.", "r²SCAN+U single point (30 atoms, 100 k-points, spin-polarised): 79 s on 16 vCPUs (AMD EPYC).", "r²SCAN+U single point (30 atoms, 256 k-points, spin-polarised): 1.7 min on 16 vCPUs (AMD EPYC).", "r²SCAN+U relaxation (30 atoms, 256 k-points, spin-polarised, 7 steps): 8.2 min on 16 vCPUs (Intel Xeon).", "Together these used 47 vCPU-hours."]}}